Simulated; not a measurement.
{"formula": "Ba4BiSbO", "space_group": "I4mm", "property": "band gap under pressure", "method": {"name": "r²SCAN+rVV10, from cells of slightly less and more volume with the shape and atoms relaxed, at 0 K", "program": "dft", "known_error": "In our tests of r²SCAN on nine mostly stiff crystals without moments, the gap's dE/d ln V was on average 1.0 eV from the measured one and its dE/dP 7 meV per GPa, though a soft crystal's error per GPa can be many times that."}, "notes": ["The remaining notes are on the crystal's structure and ground state.", "The ground state's two gaps alone don't show whether spin–orbit coupling has inverted the bands.", "Without spin–orbit coupling, the gap in r²SCAN+rVV10 of a compound of Pb, Bi or Po can be far wider than the real one, as it is in PbTe and Bi₂Te₃.", "With spin–orbit coupling a gap in r²SCAN+rVV10 is usually too narrow, unless the bands are inverted, so it needn't be nearer the real one than the gap without."], "caution": "Some of these results are doubtful; see the notes after them.", "structure": {"cell": {"a": 5.237, "c": 18.7}, "sites": [["Ba", "2a", 0, 0, 0], ["Ba", "2a", 0, 0, 0.3462], ["Ba", "4b", 0, 0.5, 0.1625], ["Bi", "2a", 0, 0, 0.8028], ["Sb", "2a", 0, 0, 0.5291], ["O", "2a", 0, 0, 0.1426]], "relaxed_in": "r²SCAN+rVV10", "starting_structure": "a calculated one from the Open Quantum Materials Database"}, "values": {"gap_slope_with_pressure_meV_per_GPa": -49.4, "gap_slope_with_log_volume_eV": 1.73, "least_direct_gap_slope_with_log_volume_eV": 1.73, "hydrostatic_bulk_modulus_GPa": 35.0}, "ground_state": {"method": "r²SCAN+rVV10", "program": "dft", "energy_above_hull_meV_per_atom": 0, "band_gap_eV": 0.89, "band_gap_with_spin_orbit_eV": 0.51, "magnetic_order": "none"}, "notes_on_the_results": {"notes": ["With 2% less and more volume (steps of 0.02 in ln V), and the shape and atoms relaxed, the pressure changes by +0.74 and −0.67 GPa, which is a bulk modulus of 35.0 GPa. Each 1% of volume changes a by 0.29% and c by 0.42%.", "The r²SCAN+rVV10 gap changes by −37 meV when squeezed and by +33 meV when stretched, so dE/d ln V is 1.73 eV and dE/dP is −49.4 meV per GPa.", "The gap stays direct, so the least direct gap has nearly the same slope.", "Spin–orbit coupling may invert the bands, and these values, which leave it out, could then be far off.", "The remaining notes are on the crystal's structure and ground state.", "The crystal's relaxation moved far from the starting structure."]}, "run_times": {"this_property": ["r²SCAN+rVV10 relaxation in a fixed cell, 5 runs (7 atoms, 147 k-points): from 8 s (1 step) to 15 s (5 steps) on 16 vCPUs (AMD EPYC), summing to 54 s.", "r²SCAN+rVV10 single point with band energies, 3 runs (7 atoms): from 11 s (36 k-points, bands at 21 k-points) to 14 s (100 k-points, bands at 21 k-points) on 4 vCPUs (AMD EPYC), summing to 38 s.", "Together these used 17 vCPU-minutes."]}}